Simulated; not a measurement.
{"material": "amorphous Ta₇₆Ti₂₄ oxide", "family": "optical oxide films and glasses", "design": {"base": "Ta", "second": "Ti", "second_percent": 24, "third": null, "third_percent": 0, "fourth": null, "fourth_percent": 0}, "nominal_atomic_percent": {"O": 70.41, "Ta": 22.49, "Ti": 7.1}, "method": "One cell of this glass, which learned potentials quenched from the melt and DFT then relaxed. One cell's values scatter about the glass's. Springs kept the hot anions from pairing. So fast a quench leaves more disorder than a real glass has, and the composition may really crystallise or unmix. VASP then calculated the cells in r²SCAN+rVV10 at one k-point, without spin. A cell counts as relaxed if no force is over 0.15 eV/Å. A learned potential proposes how the ions follow a strain or a field, and directions in which it slides are pinned. That can leave one cell's modulus a fifth too high. The moduli are Voigt's averages, an upper bound. Neighbours are counted within 1.32 times the cation's usual distance to its three nearest anions, and their means are over the cations. The mean bond length averages each kind of bond's median. The formation energy is from the elements' crystals and molecules, whose runs had their own cutoff and k-meshes, with no correction. The electrons' responses are plain r²SCAN's. The spectrum is of independent electrons on a finer mesh, with the empty bands raised by HSE06's shift. Tauc's line is fitted where α is 30,000 to 200,000 per cm, and no gap is given where it ends well below the cells' lowest transitions. The index is at 633 nm, from ε∞ in a finite field, with that spectrum's dispersion.", "check_against_measurements": {"summary": "Against measurements on dense films and bulk glasses of oxides and oxynitrides, this method's mean error, and its root-mean-square error in a change, were: density 1% low and 5% (45 cases); Young's modulus 18% low and 21% (29 cases); index 1% high and 3% (34 cases); dielectric constant κ 3% low and 37% (76 cases); Tauc gap 13% low and 23% (31 cases, and 1 with no value). Over amorphous materials of all sorts, they were 1% high and 2% for 50 bond lengths, and 1% high and 13% for 53 coordination numbers. No formation energy or thermal conductivity was compared.", "properties": {"density": {"bar": "met", "least_change_taken_as_resolved": "12%"}, "Young's modulus": {"bar": "missed, with an error in a change of 21% (23% among films), against a bar of 11% and 64% for predicting no change", "least_change_taken_as_resolved": "26%"}, "refractive index": {"bar": "missed, with an error in a change of 4.1% among films, against a bar of 3.5% and 19% for predicting no change", "least_change_taken_as_resolved": "7%"}, "dielectric constant κ": {"bar": "missed, with an error in a change of 37% (45% among films), against a bar of 15% and 90% for predicting no change", "least_change_taken_as_resolved": "57%"}, "Tauc gap": {"bar": "missed, with an error in a change of 23%, against a bar of 9% and 39% for predicting no change", "least_change_taken_as_resolved": "26%"}, "mean bond length": {"bar": "missed, with an error in a change of 2.7% among films, against a bar of 2% and 22% for predicting no change", "least_change_taken_as_resolved": "4%"}, "mean coordination number": {"bar": "missed, with an error in a change of 13% (15% among films), against a bar of 10% and 69% for predicting no change", "least_change_taken_as_resolved": "17%"}}}, "atoms_in_the_cell": {"O": 69, "Ta": 22, "Ti": 7}, "density_g_per_cm3": 7.2, "youngs_modulus_gpa": 110.751, "mean_coordination": 5.828, "mean_bond_length_angstrom": 1.967, "formation_energy_ev_per_atom": -3.082, "static_dielectric_constant": 24.535, "refractive_index": 2.241, "tauc_gap_ev": 4.153, "bulk_modulus_gpa": 90.768, "shear_modulus_gpa": 42.707, "electronic_dielectric_constant": 4.783, "hse06_gap_between_levels_at_gamma_ev": 3.884, "failures": [], "structure_from_the_learned_potential": {"cubic_cell_side_angstrom": 10.866, "positions_angstrom": {"O": [[6.282, 1.274, 3.23], [3.002, 5.731, 5.07], [7.072, 5.812, 3.351], [3.798, 8.679, 3.311], [1.576, 2.041, 10.658], [6.841, 7.871, 6.817], [1.404, 9.3, 4.339], [3.004, 3.377, 5.91], [10.25, 7.763, 3.122], [3.14, 8.865, 6.366], [9.313, 1.763, 2.851], [2.505, 0.51, 5.626], [4.887, 3.695, 7.953], [8.375, 6.055, 5.567], [0.261, 4.511, 5.398], [3.141, 0.359, 2.814], [2.714, 9.71, 9.085], [4.554, 10.657, 7.583], [4.701, 3.266, 1.587], [9.68, 8.572, 5.819], [6.424, 2.795, 10.339], [1.178, 7.273, 5.839], [5.132, 8.756, 0.443], [1.657, 1.25, 8.222], [5.655, 5.328, 5.893], [5.014, 0.555, 0.92], [9.053, 6.18, 1.322], [8.749, 10.164, 3.405], [8.787, 9.468, 0.878], [4.629, 6.161, 1.152], [6.793, 1.733, 7.924], [7.578, 0.676, 1.005], [7.576, 3.493, 1.794], [1.829, 6.944, 3.099], [7.849, 4.189, 7.545], [1.205, 2.324, 3.952], [8.037, 10.169, 7.524], [3.098, 5.874, 7.882], [8.773, 3.793, 4.411], [4.166, 1.567, 9.469], [10.635, 0.36, 4.923], [3.075, 7.182, 10.131], [6.172, 9.703, 2.4], [1.695, 5.528, 0.702], [2.613, 4.39, 2.882], [5.634, 5.669, 9.498], [4.788, 7.569, 5.303], [1.486, 4.001, 8.532], [5.331, 8.289, 8.578], [10.525, 4.904, 2.736], [10.683, 5.572, 9.862], [3.279, 4.275, 10.236], [7.198, 8.438, 4.307], [5.694, 10.13, 5.458], [2.574, 9.319, 0.941], [9.175, 7.821, 8.644], [9.625, 1.185, 8.595], [0.282, 10.612, 2.496], [10.234, 5.847, 7.313], [7.984, 0.868, 5.31], [0.708, 9.598, 7.297], [8.043, 5.115, 9.89], [10.07, 1.469, 0.292], [0.299, 10.118, 10.122], [7.363, 7.824, 10.322], [9.556, 2.538, 6.428], [6.678, 10.252, 9.647], [1.082, 7.446, 8.759], [0.228, 7.687, 0.443]], "Ta": [[0.384, 6.501, 2.001], [2.799, 7.682, 4.673], [2.323, 10.447, 7.341], [6.532, 4.077, 8.992], [7.409, 8.661, 8.479], [9.093, 6.508, 10.309], [6.887, 10.442, 4.087], [1.662, 0.463, 3.949], [1.823, 4.041, 4.579], [4.164, 9.835, 1.862], [6.729, 6.8, 5.012], [10.819, 7.661, 7.131], [3.538, 4.734, 1.27], [1.623, 8.758, 10.306], [10.286, 9.266, 4.203], [8.488, 4.746, 2.733], [6.148, 2.014, 1.454], [1.738, 5.645, 9.487], [9.273, 4.545, 6.296], [4.03, 4.841, 6.671], [9.516, 0.306, 1.616], [2.616, 2.62, 9.32]], "Ti": [[0.151, 0.987, 9.69], [4.922, 7.248, 10.204], [8.377, 1.112, 7.294], [7.012, 9.698, 0.612], [9.441, 1.798, 4.658], [5.555, 0.667, 8.798], [5.005, 8.875, 6.683]]}}, "structure_relaxed_by_dft": {"cubic_cell_side_angstrom": 10.772, "positions_angstrom": {"O": [[6.245, 1.273, 3.205], [2.965, 5.653, 5.048], [6.924, 5.709, 3.308], [3.775, 8.652, 3.346], [1.597, 2.193, 10.461], [6.791, 7.74, 6.785], [1.403, 9.198, 4.283], [2.95, 3.311, 5.848], [10.172, 7.603, 3.155], [3.087, 8.8, 6.339], [9.294, 1.62, 2.786], [2.537, 0.515, 5.544], [4.63, 3.526, 7.957], [8.348, 5.995, 5.433], [0.256, 4.571, 5.351], [3.118, 0.443, 2.734], [2.574, 9.77, 9.093], [4.48, 10.583, 7.545], [4.688, 3.194, 1.526], [9.522, 8.509, 5.812], [6.365, 2.663, 10.201], [1.141, 7.221, 5.807], [5.061, 8.676, 0.451], [1.657, 1.344, 8.044], [5.637, 5.242, 5.962], [5.068, 0.477, 0.862], [8.947, 6.123, 1.327], [8.701, 10.002, 3.238], [8.688, 9.28, 0.752], [4.664, 6.088, 1.112], [6.74, 1.773, 7.819], [7.589, 0.623, 0.995], [7.555, 3.427, 1.725], [1.855, 6.833, 3.069], [7.734, 4.163, 7.429], [0.98, 2.277, 4.001], [7.895, 10.103, 7.43], [3.157, 5.977, 7.832], [8.703, 3.716, 4.351], [4.089, 1.461, 9.488], [10.565, 0.266, 4.902], [3.03, 7.191, 10.094], [6.136, 9.596, 2.417], [1.709, 5.478, 0.71], [2.624, 4.243, 2.857], [5.562, 5.574, 9.307], [4.733, 7.463, 5.282], [1.563, 4.092, 8.318], [5.239, 8.241, 8.493], [10.446, 4.79, 2.69], [10.592, 5.516, 9.823], [3.274, 4.292, 10.121], [7.174, 8.365, 4.304], [5.644, 10.059, 5.408], [2.536, 9.186, 1.027], [9.104, 7.806, 8.642], [9.579, 1.115, 8.498], [0.325, 10.464, 2.454], [10.09, 5.819, 7.324], [8.042, 0.841, 5.213], [0.663, 9.555, 7.266], [7.947, 4.976, 9.808], [9.914, 1.65, 0.296], [0.231, 10.216, 10.431], [7.172, 7.645, 10.204], [9.531, 2.534, 6.38], [6.6, 10.158, 9.569], [1.055, 7.448, 8.728], [0.179, 7.634, 0.457]], "Ta": [[0.377, 6.408, 1.981], [2.763, 7.613, 4.647], [2.295, 10.413, 7.287], [6.446, 3.971, 8.845], [7.324, 8.59, 8.404], [8.959, 6.414, 10.214], [6.891, 10.403, 4.081], [1.648, 0.433, 3.906], [1.789, 3.985, 4.534], [4.144, 9.771, 1.875], [6.671, 6.727, 4.965], [10.692, 7.638, 7.1], [3.536, 4.679, 1.242], [1.552, 8.745, 10.297], [10.165, 9.158, 4.18], [8.401, 4.697, 2.701], [6.158, 1.985, 1.41], [1.742, 5.655, 9.407], [9.226, 4.507, 6.237], [3.96, 4.827, 6.634], [9.535, 0.164, 1.426], [2.701, 2.67, 9.074]], "Ti": [[0.158, 1.136, 9.699], [4.905, 7.164, 10.11], [8.348, 1.134, 7.182], [6.889, 9.607, 0.626], [9.559, 1.838, 4.504], [5.519, 0.702, 8.746], [4.939, 8.81, 6.634]]}}, "run_times": ["melt and quench on the learned potential PET-MAD-S 1.6 (with VASP's single points, to correct its pressure), 6 runs (98 atoms): 5,637 to 8,111 s each on 4 vCPUs (AMD EPYC, Intel Xeon).", "r²SCAN+rVV10 relaxation in VASP, 6 runs (98 atoms): 820 to 6,377 s each on 16 vCPUs (AMD EPYC).", "r²SCAN response to a field in VASP, 4 runs (98 atoms): 1,862 to 3,033 s each on 16 vCPUs (AMD EPYC).", "r²SCAN+rVV10 force constants in VASP, 4 runs (98 atoms): 597 to 1,219 s each on 16 vCPUs (AMD EPYC, Intel Xeon).", "r²SCAN+rVV10 elastic constants in VASP, 6 runs (98 atoms): 972 to 1,801 s each on 16 vCPUs (AMD EPYC, Intel Xeon).", "HSE06 levels in VASP, 4 runs (98 atoms): 188 to 574 s each on 16 vCPUs (AMD EPYC, Intel Xeon).", "r²SCAN optical spectrum in VASP, 4 runs (98 atoms): 743 to 996 s each on 16 vCPUs (AMD EPYC, Intel Xeon)."]}